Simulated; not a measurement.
{"material": "amorphous HfO₂ on SiGe", "family": "amorphous insulators on silicon, germanium and other cubic channels", "design": {"channel": "SiGe", "host": "Hf", "guest": "Hf", "share": 0.4, "nitrogen": 0}, "what": "one periodic stack of amorphous HfO₂ and SiGe(001), with two interfaces", "formula": "Hf38Ge44O92Si44", "method": "A stack is periodic, with two abrupt interfaces on SiGe(001), and has no native oxide, interlayer, hydrogen or fixed charge. The insulator has just enough extra anions to take the electrons of the faces' cut bonds. The channel is an unstrained, ordered cell of eight atoms, and not a random alloy. The insulator was melted and quenched between the faces by the learned potential PET-MAD, with every mass set to 25 u, under restraints that keep the channel whole, its back bonds free of anions, the anions apart and the film unpolarised. Then r²SCAN relaxed it for up to about eight steps at one k-point, with the channel's inner planes held, and lined up the two sides by the potentials at their atoms. The insulator's edges are medians over 6 cells of the glass alone, which PET-MAD quenched and r²SCAN relaxed. They are from PBE0 with 1/ε∞ of exact exchange, in one snapshot of PET-MAD's zero-point and 300 K vibrations. The channel's edges are HSE06's at r²SCAN's lattice, with the valence edge raised as spin–orbit coupling raises r²SCAN's. The code is our DFT code, but for the channel's lattice and spin–orbit shift and the glass's ε∞, which are VASP's.", "check_against_measurements": {"summary": "This method failed its check, against internal photoemission from one group on 12 channels and photoemission from seven groups on silicon. Between channels, a change in the insulator's conduction edge over the channel's valence edge was 0.68 eV off (root mean square), where 0.5 was allowed and predicting no change gives 0.70. A change of insulator was 0.69 eV off for electrons, against 0.64, and 0.87 for holes, against 0.92. Without silica, both were about twice as far off as predicting no change. Against internal photoemission, the conduction edges of insulators other than silica lay 0.5 eV too low on silicon, on average, and 0.5 eV too high on germanium. Barriers for holes were 0.7 eV too high on average, and Al₂O₃'s and HfO₂'s on silicon 0.9 to 2.3 eV too high. Nine of the alloy channels weren't compared, SiGe among them. The channel's gap, which the barrier for electrons subtracts, is unchecked, as are the density, the permittivity and the bonds.", "properties": {}}, "caveats": ["The potential feels no long-range field, and it sets where the ions near the interface end up, and so the interface's dipole. Melting eight pairs again in r²SCAN moved their mean barriers by up to 0.7 eV, and the standard errors leave that out.", "A stack has a gap if r²SCAN gives it over 0.3 eV at its one k-point. The others are averaged in, and the mean is unsound if they are the majority.", "By our own rule, a cell is partly crystallised if its cations' strongest Bragg peak is over half a perfect crystal's. Glassy ones have 0.15 to 0.4 of it, and some lie between.", "The hybrid's gaps of these glasses can miss those of real films by about 2 eV either way. Silica's is 9.9 eV against a measured 8.9 (Afanas'ev and Stesmans, 2000)."], "this_stack": {"electron_barrier_ev": 1.608, "hole_barrier_ev": 3.741, "r2scan_gap_at_one_k_point_ev": 1.127}, "mean_of_all_stacks": {"electron_barrier_ev": 1.973, "hole_barrier_ev": 3.378, "percent_with_a_gap": 100.0}, "partly_crystallised": false, "strongest_bragg_peak_of_the_cations": 0.221, "mean_atom_of_the_channel_faces": {"bonds_to_insulator_anions": 2.0, "bonds_to_insulator_cations": 0.0, "bonds_along_the_face": 0.0, "share_with_under_four_bonds": 0.0}, "largest_force_left_ev_angstrom": 0.111, "quench_ps": 13.8, "structure_from_learned_potential": {"lattice_angstrom": [[11.106, 0.0, 0.0], [0.0, 11.106, 0.0], [0.0, 0.0, 31.307]], "sites_fractional": [["Si", 0.0093, 0.0384, 0.4472], ["Ge", 0.2251, 0.2361, 0.4365], ["Si", 0.0291, 0.5038, 0.4468], ["Ge", 0.2362, 0.7234, 0.4446], ["Si", 0.5293, 0.0264, 0.4475], ["Ge", 0.7306, 0.2405, 0.4374], ["Si", 0.5247, 0.5389, 0.447], ["Ge", 0.745, 0.7434, 0.4444], ["Si", 0.1153, 0.3762, 0.3943], ["Ge", 0.3831, 0.1207, 0.4012], ["Si", 0.1143, 0.8784, 0.4064], ["Ge", 0.3832, 0.627, 0.3981], ["Si", 0.6088, 0.3837, 0.4007], ["Ge", 0.8795, 0.1287, 0.3963], ["Si", 0.6223, 0.8808, 0.4012], ["Ge", 0.8862, 0.6192, 0.4037], ["Si", 0.9998, 0.2503, 0.352], ["Ge", 0.2458, 0.9961, 0.3582], ["Si", 0.0036, 0.7506, 0.3578], ["Ge", 0.2506, 0.502, 0.3545], ["Si", 0.4992, 0.2514, 0.3556], ["Ge", 0.7478, 1.0, 0.3551], ["Si", 0.505, 0.7544, 0.3552], ["Ge", 0.748, 0.5011, 0.3575], ["Si", 0.1223, 0.125, 0.3104], ["Ge", 0.3778, 0.375, 0.3104], ["Si", 0.1223, 0.625, 0.3104], ["Ge", 0.3778, 0.875, 0.3104], ["Si", 0.6223, 0.125, 0.3104], ["Ge", 0.8778, 0.375, 0.3104], ["Si", 0.6223, 0.625, 0.3104], ["Ge", 0.8778, 0.875, 0.3104], ["Si", 0.0027, 0.0, 0.2661], ["Ge", 0.2472, 0.25, 0.2661], ["Si", 0.0027, 0.5, 0.2661], ["Ge", 0.2472, 0.75, 0.2661], ["Si", 0.5027, 0.0, 0.2661], ["Ge", 0.7472, 0.25, 0.2661], ["Si", 0.5027, 0.5, 0.2661], ["Ge", 0.7472, 0.75, 0.2661], ["Si", 0.1223, 0.375, 0.2217], ["Ge", 0.3778, 0.125, 0.2217], ["Si", 0.1223, 0.875, 0.2217], ["Ge", 0.3778, 0.625, 0.2217], ["Si", 0.6223, 0.375, 0.2217], ["Ge", 0.8778, 0.125, 0.2217], ["Si", 0.6223, 0.875, 0.2217], ["Ge", 0.8778, 0.625, 0.2217], ["Si", 0.0027, 0.25, 0.1774], ["Ge", 0.2472, 0.0, 0.1774], ["Si", 0.0027, 0.75, 0.1774], ["Ge", 0.2472, 0.5, 0.1774], ["Si", 0.5027, 0.25, 0.1774], ["Ge", 0.7472, 0.0, 0.1774], ["Si", 0.5027, 0.75, 0.1774], ["Ge", 0.7472, 0.5, 0.1774], ["Si", 0.1223, 0.125, 0.133], ["Ge", 0.3778, 0.375, 0.133], ["Si", 0.1223, 0.625, 0.133], ["Ge", 0.3778, 0.875, 0.133], ["Si", 0.6223, 0.125, 0.133], ["Ge", 0.8778, 0.375, 0.133], ["Si", 0.6223, 0.625, 0.133], ["Ge", 0.8778, 0.875, 0.133], ["Si", 0.0055, 0.9977, 0.0922], ["Ge", 0.26, 0.241, 0.0867], ["Si", 0.0067, 0.4965, 0.0871], ["Ge", 0.2522, 0.7422, 0.0872], ["Si", 0.5035, 0.9985, 0.0872], ["Ge", 0.7487, 0.2506, 0.0884], ["Si", 0.5006, 0.4956, 0.0848], ["Ge", 0.7536, 0.7429, 0.0901], ["Si", 0.1233, 0.358, 0.0456], ["Ge", 0.3966, 0.1236, 0.0362], ["Si", 0.1214, 0.8752, 0.0485], ["Ge", 0.3701, 0.6156, 0.0379], ["Si", 0.6263, 0.365, 0.0397], ["Ge", 0.8885, 0.1241, 0.0494], ["Si", 0.6217, 0.8602, 0.0476], ["Ge", 0.8863, 0.629, 0.0429], ["Si", 0.0285, 0.2128, 0.0018], ["Ge", 0.2347, 0.004, 0.0018], ["Si", 0.9801, 0.788, 0.0017], ["Ge", 0.223, 0.4798, 0.9936], ["Si", 0.5623, 0.209, 0.9887], ["Ge", 0.7562, 0.993, 0.0118], ["Si", 0.5288, 0.7235, 0.9992], ["Ge", 0.7412, 0.5166, 0.0003], ["O", 0.6146, 0.338, 0.6183], ["Hf", 0.6117, 0.805, 0.6614], ["O", 0.996, 0.2836, 0.6658], ["O", 0.5705, 0.9869, 0.6438], ["Hf", 0.3689, 0.5006, 0.9068], ["O", 0.814, 0.8459, 0.7734], ["O", 0.1965, 0.7497, 0.8746], ["O", 0.8899, 0.9027, 0.8445], ["O", 0.9207, 0.0156, 0.4877], ["O", 0.1806, 0.845, 0.6398], ["O", 0.385, 0.2012, 0.7465], ["Hf", 0.7222, 0.9745, 0.8644], ["O", 0.486, 0.7944, 0.9574], ["O", 0.697, 0.6949, 0.8291], ["Hf", 0.0103, 0.3725, 0.728], ["O", 0.0314, 0.8051, 0.7172], ["Hf", 0.7943, 0.5831, 0.7184], ["Hf", 0.8405, 0.9232, 0.5334], ["O", 0.9009, 0.6207, 0.7733], ["O", 0.3037, 0.9941, 0.7964], ["O", 0.2927, 0.9851, 0.5657], ["Hf", 0.3435, 0.7988, 0.9193], ["Hf", 0.6879, 0.1154, 0.6015], ["Hf", 0.1769, 0.3987, 0.5277], ["O", 0.3455, 0.9914, 0.6996], ["O", 0.2259, 0.4771, 0.8707], ["O", 0.8604, 0.0519, 0.9036], ["O", 0.8099, 0.1074, 0.8208], ["O", 0.2758, 0.3409, 0.6422], ["O", 0.793, 0.311, 0.482], ["O", 0.6486, 0.7002, 0.6131], ["O", 0.7497, 0.1909, 0.6611], ["O", 0.7456, 0.7489, 0.6988], ["O", 0.1336, 0.6014, 0.4579], ["Hf", 0.922, 0.8722, 0.9142], ["Hf", 0.0837, 0.6475, 0.7501], ["O", 0.6712, 0.3188, 0.8083], ["O", 0.2642, 0.3312, 0.4793], ["O", 0.6372, 0.6282, 0.4558], ["O", 0.506, 0.1476, 0.5779], ["O", 0.5381, 0.263, 0.9417], ["Hf", 0.1233, 0.271, 0.6169], ["O", 0.9547, 0.2691, 0.9632], ["O", 0.0628, 0.7861, 0.7989], ["O", 0.807, 0.4858, 0.9509], ["O", 0.094, 0.5042, 0.9585], ["Hf", 0.4287, 0.6029, 0.7368], ["O", 0.0094, 0.4338, 0.4933], ["O", 0.5827, 0.0815, 0.8809], ["O", 0.7889, 0.7937, 0.4961], ["Hf", 0.5413, 0.6003, 0.8326], ["O", 0.1164, 0.1318, 0.4606], ["O", 0.239, 0.5466, 0.55], ["Hf", 0.5115, 0.3141, 0.78], ["Hf", 0.2124, 0.1308, 0.7658], ["O", 0.9511, 0.711, 0.8827], ["Hf", 0.5026, 0.0663, 0.6986], ["O", 0.1028, 0.4788, 0.7773], ["O", 0.9895, 0.5422, 0.7051], ["O", 0.8353, 0.0106, 0.6232], ["O", 0.9589, 0.2889, 0.7831], ["O", 0.2621, 0.2825, 0.5685], ["O", 0.468, 0.23, 0.6646], ["Hf", 0.911, 0.1128, 0.666], ["O", 0.0798, 0.9706, 0.8844], ["O", 0.2529, 0.7235, 0.7359], ["O", 0.4639, 0.2112, 0.8305], ["Hf", 0.8747, 0.7281, 0.8247], ["O", 0.6746, 0.9784, 0.5569], ["O", 0.6242, 0.6202, 0.9851], ["O", 0.768, 0.4849, 0.5604], ["Hf", 0.0982, 0.6176, 0.9082], ["Hf", 0.105, 0.3821, 0.8335], ["Hf", 0.6512, 0.3333, 0.6831], ["Hf", 0.9691, 0.9334, 0.7579], ["O", 0.6234, 0.2022, 0.7359], ["O", 0.8088, 0.3714, 0.7252], ["O", 0.472, 0.9761, 0.4912], ["O", 0.0685, 0.0322, 0.8024], ["O", 0.2635, 0.916, 0.9567], ["O", 0.8779, 0.892, 0.9829], ["O", 0.4431, 0.6618, 0.8796], ["Hf", 0.645, 0.5243, 0.6028], ["O", 0.9969, 0.8866, 0.5606], ["O", 0.2764, 0.6365, 0.9376], ["O", 0.2018, 0.244, 0.8133], ["O", 0.9948, 0.4895, 0.8747], ["O", 0.8028, 0.2111, 0.5674], ["O", 0.2898, 0.5019, 0.7167], ["Hf", 0.1791, 0.8956, 0.8389], ["O", 0.4582, 0.7851, 0.5625], ["O", 0.4862, 0.7079, 0.6894], ["O", 0.0339, 0.7551, 0.9543], ["O", 0.4741, 0.7191, 0.7875], ["Hf", 0.6395, 0.7968, 0.7658], ["O", 0.0179, 0.2617, 0.8736], ["Hf", 0.9053, 0.375, 0.9164], ["O", 0.5851, 0.9221, 0.7245], ["Hf", 0.5974, 0.2711, 0.8814], ["O", 0.7456, 0.8488, 0.9066], ["O", 0.5219, 0.4407, 0.8744], ["O", 0.8765, 0.0783, 0.7288], ["Hf", 0.4678, 0.9605, 0.5535], ["O", 0.308, 0.7399, 0.4939], ["O", 0.1685, 0.2733, 0.7235], ["Hf", 0.433, 0.3017, 0.6014], ["Hf", 0.2104, 0.8712, 0.7002], ["O", 0.0796, 0.0975, 0.6222], ["O", 0.3504, 0.9281, 0.8718], ["O", 0.5952, 0.93, 0.8154], ["Hf", 0.7899, 0.2229, 0.7724], ["O", 0.4513, 0.4825, 0.7928], ["O", 0.1244, 0.1139, 0.9842], ["O", 0.4613, 0.5238, 0.4929], ["O", 0.4722, 0.4857, 0.5827], ["Hf", 0.1387, 0.9461, 0.5918], ["Hf", 0.454, 0.0272, 0.8347], ["Hf", 0.9698, 0.0998, 0.8559], ["O", 0.5058, 0.4112, 0.7176], ["O", 0.6431, 0.6041, 0.7523], ["Hf", 0.3887, 0.6337, 0.5366], ["O", 0.1133, 0.0175, 0.7226], ["Hf", 0.862, 0.3534, 0.5367], ["Hf", 0.3317, 0.3372, 0.7022], ["O", 0.7099, 0.5026, 0.6655], ["O", 0.7661, 0.2993, 0.8896], ["O", 0.634, 0.1236, 0.4588], ["O", 0.66, 0.0986, 0.9831], ["O", 0.0329, 0.3467, 0.5691], ["O", 0.3331, 0.4107, 0.9596]]}, "structure_after_r2scan": {"lattice_angstrom": [[11.106, 0.0, 0.0], [0.0, 11.106, 0.0], [0.0, 0.0, 31.307]], "sites_fractional": [["Si", 0.0104, 0.039, 0.4461], ["Ge", 0.2248, 0.2368, 0.4362], ["Si", 0.0291, 0.5057, 0.4449], ["Ge", 0.2333, 0.7253, 0.4435], ["Si", 0.5293, 0.0262, 0.4457], ["Ge", 0.7281, 0.2403, 0.437], ["Si", 0.5225, 0.5397, 0.4462], ["Ge", 0.7414, 0.7434, 0.4435], ["Si", 0.1156, 0.3743, 0.394], ["Ge", 0.382, 0.1225, 0.4012], ["Si", 0.1132, 0.8782, 0.4064], ["Ge", 0.3807, 0.6288, 0.3979], ["Si", 0.6079, 0.383, 0.401], ["Ge", 0.8782, 0.1306, 0.3965], ["Si", 0.622, 0.8799, 0.4007], ["Ge", 0.8837, 0.6207, 0.4036], ["Si", 0.9991, 0.2502, 0.3515], ["Ge", 0.2451, 0.996, 0.3578], ["Si", 0.0028, 0.7505, 0.3573], ["Ge", 0.2501, 0.5008, 0.3541], ["Si", 0.4987, 0.2518, 0.3551], ["Ge", 0.7478, 0.9994, 0.3547], ["Si", 0.5041, 0.754, 0.3546], ["Ge", 0.7468, 0.5, 0.3571], ["Si", 0.1223, 0.125, 0.3104], ["Ge", 0.3778, 0.375, 0.3104], ["Si", 0.1223, 0.625, 0.3104], ["Ge", 0.3778, 0.875, 0.3104], ["Si", 0.6223, 0.125, 0.3104], ["Ge", 0.8778, 0.375, 0.3104], ["Si", 0.6223, 0.625, 0.3104], ["Ge", 0.8778, 0.875, 0.3104], ["Si", 0.0027, 0.0, 0.2661], ["Ge", 0.2472, 0.25, 0.2661], ["Si", 0.0027, 0.5, 0.2661], ["Ge", 0.2472, 0.75, 0.2661], ["Si", 0.5027, 0.0, 0.2661], ["Ge", 0.7472, 0.25, 0.2661], ["Si", 0.5027, 0.5, 0.2661], ["Ge", 0.7472, 0.75, 0.2661], ["Si", 0.1223, 0.375, 0.2217], ["Ge", 0.3778, 0.125, 0.2217], ["Si", 0.1223, 0.875, 0.2217], ["Ge", 0.3778, 0.625, 0.2217], ["Si", 0.6223, 0.375, 0.2217], ["Ge", 0.8778, 0.125, 0.2217], ["Si", 0.6223, 0.875, 0.2217], ["Ge", 0.8778, 0.625, 0.2217], ["Si", 0.0027, 0.25, 0.1774], ["Ge", 0.2472, 0.0, 0.1774], ["Si", 0.0027, 0.75, 0.1774], ["Ge", 0.2472, 0.5, 0.1774], ["Si", 0.5027, 0.25, 0.1774], ["Ge", 0.7472, 0.0, 0.1774], ["Si", 0.5027, 0.75, 0.1774], ["Ge", 0.7472, 0.5, 0.1774], ["Si", 0.1223, 0.125, 0.133], ["Ge", 0.3778, 0.375, 0.133], ["Si", 0.1223, 0.625, 0.133], ["Ge", 0.3778, 0.875, 0.133], ["Si", 0.6223, 0.125, 0.133], ["Ge", 0.8778, 0.375, 0.133], ["Si", 0.6223, 0.625, 0.133], ["Ge", 0.8778, 0.875, 0.133], ["Si", 0.0031, 0.9997, 0.0921], ["Ge", 0.2579, 0.243, 0.0868], ["Si", 0.0051, 0.4986, 0.0872], ["Ge", 0.2499, 0.7449, 0.0875], ["Si", 0.5014, 0.9998, 0.0873], ["Ge", 0.7476, 0.2522, 0.0887], ["Si", 0.4978, 0.497, 0.0847], ["Ge", 0.7526, 0.7446, 0.0901], ["Si", 0.1222, 0.3616, 0.0452], ["Ge", 0.3926, 0.1246, 0.036], ["Si", 0.119, 0.8772, 0.0481], ["Ge", 0.3675, 0.6196, 0.0375], ["Si", 0.6255, 0.3679, 0.0399], ["Ge", 0.8869, 0.1273, 0.0486], ["Si", 0.6189, 0.8611, 0.0477], ["Ge", 0.8847, 0.6309, 0.0421], ["Si", 0.0268, 0.2178, 0.0016], ["Ge", 0.2302, 0.0067, 0.0022], ["Si", 0.9765, 0.7923, 0.0018], ["Ge", 0.2231, 0.484, 0.9939], ["Si", 0.5573, 0.2127, 0.9909], ["Ge", 0.7514, 0.9964, 0.013], ["Si", 0.5262, 0.7261, 0.9993], ["Ge", 0.7382, 0.5195, 0.0003], ["O", 0.6146, 0.338, 0.6163], ["Hf", 0.6104, 0.8082, 0.6598], ["O", 0.9964, 0.2852, 0.6645], ["O", 0.5699, 0.9899, 0.6425], ["Hf", 0.3634, 0.5078, 0.9059], ["O", 0.8122, 0.8506, 0.772], ["O", 0.1921, 0.7552, 0.8742], ["O", 0.8838, 0.9076, 0.8439], ["O", 0.9217, 0.0171, 0.4869], ["O", 0.1788, 0.85, 0.6389], ["O", 0.3812, 0.2059, 0.7462], ["Hf", 0.7178, 0.9806, 0.8647], ["O", 0.4819, 0.7971, 0.9575], ["O", 0.6949, 0.6996, 0.8282], ["Hf", 0.007, 0.3766, 0.7264], ["O", 0.0292, 0.8098, 0.7156], ["Hf", 0.791, 0.586, 0.717], ["Hf", 0.8389, 0.9259, 0.5319], ["O", 0.8965, 0.627, 0.7715], ["O", 0.3008, 0.001, 0.7958], ["O", 0.2906, 0.9871, 0.5644], ["Hf", 0.3408, 0.8048, 0.9191], ["Hf", 0.6857, 0.1218, 0.599], ["Hf", 0.1739, 0.4052, 0.5262], ["O", 0.3477, 0.992, 0.6976], ["O", 0.2202, 0.4825, 0.8699], ["O", 0.8569, 0.0566, 0.9028], ["O", 0.8063, 0.1121, 0.8195], ["O", 0.2729, 0.3383, 0.642], ["O", 0.786, 0.3134, 0.4822], ["O", 0.648, 0.701, 0.6126], ["O", 0.748, 0.1937, 0.6597], ["O", 0.7429, 0.7517, 0.6976], ["O", 0.135, 0.6, 0.4578], ["Hf", 0.9178, 0.8764, 0.9141], ["Hf", 0.08, 0.6524, 0.7483], ["O", 0.6713, 0.3253, 0.8058], ["O", 0.2611, 0.334, 0.479], ["O", 0.6351, 0.6281, 0.4563], ["O", 0.5023, 0.1511, 0.5769], ["O", 0.5326, 0.265, 0.9433], ["Hf", 0.1219, 0.2721, 0.6145], ["O", 0.9538, 0.2737, 0.9624], ["O", 0.0593, 0.7911, 0.7978], ["O", 0.8035, 0.4893, 0.9504], ["O", 0.093, 0.5116, 0.9591], ["Hf", 0.4283, 0.6054, 0.7361], ["O", 0.0061, 0.4364, 0.4916], ["O", 0.5764, 0.0849, 0.8809], ["O", 0.7868, 0.7972, 0.4952], ["Hf", 0.5391, 0.6056, 0.8323], ["O", 0.1173, 0.1315, 0.4605], ["O", 0.2376, 0.5512, 0.5498], ["Hf", 0.5106, 0.3185, 0.7792], ["Hf", 0.2081, 0.1383, 0.7661], ["O", 0.9476, 0.7167, 0.8818], ["Hf", 0.5033, 0.0689, 0.6967], ["O", 0.0967, 0.4848, 0.7769], ["O", 0.9871, 0.5462, 0.7037], ["O", 0.8322, 0.0135, 0.6211], ["O", 0.9557, 0.2921, 0.7811], ["O", 0.2604, 0.2876, 0.5674], ["O", 0.4683, 0.235, 0.6638], ["Hf", 0.9085, 0.116, 0.6634], ["O", 0.0751, 0.9747, 0.8832], ["O", 0.2503, 0.7273, 0.735], ["O", 0.4625, 0.216, 0.8298], ["Hf", 0.8725, 0.7339, 0.8236], ["O", 0.6713, 0.9835, 0.5554], ["O", 0.6203, 0.6221, 0.9849], ["O", 0.7691, 0.4876, 0.56], ["Hf", 0.0932, 0.6228, 0.9087], ["Hf", 0.0987, 0.3892, 0.8332], ["Hf", 0.6482, 0.3357, 0.6813], ["Hf", 0.9675, 0.938, 0.756], ["O", 0.6209, 0.2049, 0.7348], ["O", 0.806, 0.3749, 0.7234], ["O", 0.4701, 0.9755, 0.4894], ["O", 0.0641, 0.0368, 0.8016], ["O", 0.2591, 0.9206, 0.9562], ["O", 0.8756, 0.8949, 0.9829], ["O", 0.4398, 0.6684, 0.8784], ["Hf", 0.6443, 0.5253, 0.6014], ["O", 0.9942, 0.886, 0.5596], ["O", 0.2729, 0.643, 0.9367], ["O", 0.1961, 0.2498, 0.8141], ["O", 0.9887, 0.4939, 0.8749], ["O", 0.8045, 0.2156, 0.5664], ["O", 0.2885, 0.5048, 0.7161], ["Hf", 0.1761, 0.8998, 0.8384], ["O", 0.4572, 0.7888, 0.562], ["O", 0.4868, 0.7122, 0.6893], ["O", 0.0298, 0.759, 0.9541], ["O", 0.4725, 0.7225, 0.7868], ["Hf", 0.6378, 0.8017, 0.7647], ["O", 0.0099, 0.2669, 0.872], ["Hf", 0.8989, 0.3772, 0.9159], ["O", 0.5858, 0.9273, 0.7236], ["Hf", 0.5881, 0.2745, 0.8831], ["O", 0.7413, 0.8542, 0.9064], ["O", 0.5166, 0.445, 0.8742], ["O", 0.8763, 0.081, 0.7265], ["Hf", 0.467, 0.9632, 0.5514], ["O", 0.3054, 0.7433, 0.4931], ["O", 0.166, 0.2793, 0.7237], ["Hf", 0.4298, 0.3055, 0.6], ["Hf", 0.2106, 0.8753, 0.6991], ["O", 0.0778, 0.099, 0.6192], ["O", 0.3466, 0.9334, 0.871], ["O", 0.5921, 0.935, 0.8147], ["Hf", 0.7868, 0.2262, 0.7708], ["O", 0.4505, 0.4869, 0.7922], ["O", 0.123, 0.1189, 0.9842], ["O", 0.4583, 0.5261, 0.4924], ["O", 0.4712, 0.4877, 0.5827], ["Hf", 0.1367, 0.9464, 0.5897], ["Hf", 0.4508, 0.0317, 0.834], ["Hf", 0.9651, 0.1036, 0.8548], ["O", 0.5046, 0.4155, 0.7167], ["O", 0.6418, 0.6075, 0.7516], ["Hf", 0.3862, 0.6385, 0.5352], ["O", 0.1162, 0.0207, 0.7225], ["Hf", 0.8623, 0.358, 0.5348], ["Hf", 0.3296, 0.3401, 0.7017], ["O", 0.7053, 0.5049, 0.6641], ["O", 0.7569, 0.3023, 0.8899], ["O", 0.6347, 0.1212, 0.4587], ["O", 0.6554, 0.1031, 0.9847], ["O", 0.0318, 0.3497, 0.5677], ["O", 0.3306, 0.417, 0.9582]]}, "definitions": "The barrier for holes is the channel's valence edge less the insulator's, and that for electrons is the insulator's conduction edge less the channel's. By our own rule, the glass's valence edge passes over one filled level for every 20 anions, which in oxides usually puts it 0.2 to 0.7 eV under the highest, and with nitrogen can put it further. Its conduction edge passes over up to as many empty levels that are spread over fewer than ten atoms.", "run_times": ["r²SCAN and HSE06 on the channel's crystal in our DFT code (8 atoms): 40 s on 16 vCPUs (AMD EPYC).", "melt, quench and vibrations of the glass with PET-MAD, 6 runs (99 atoms): 858 to 1,550 s each on 4 vCPUs (AMD EPYC, Intel Xeon).", "r²SCAN relaxation of the glass in our DFT code, 6 runs (99 atoms): 121 to 575 s each on 16 vCPUs (AMD EPYC, Intel Xeon).", "levels of the glass in our DFT code, once with HSE06 and twice with dielectric-dependent PBE0, 6 runs (99 atoms): 457 to 883 s each on 16 vCPUs (AMD EPYC, Intel Xeon).", "melt and quench of the insulator on the channel with PET-MAD, 10 runs (218 atoms): 521 to 1,100 s each on 16 vCPUs (AMD EPYC, Intel Xeon).", "r²SCAN relaxation of the stack in our DFT code, 10 runs (218 atoms): 183 to 471 s each on 16 vCPUs (AMD EPYC, Intel Xeon)."]}